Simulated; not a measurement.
{"material": "amorphous ZrO₂", "defect": "S in place of Zr", "method": "These results are calculated by density functional theory, in the hybrid HSE06 unless a key names another functional. The film is modelled by 6 periodic cells, with no surface, which were chosen from 12 for a low energy and a wide gap. First the learned potential PET-MAD-S 1.6 quenched them from the melt at about 70 K/ps, with springs to keep hot anions from pairing. r²SCAN then aged each by keeping whichever of over 100 local disturbances lowered it, and r²SCAN+rVV10 relaxed it to zero stress. Plain r²SCAN then relaxed its atoms once more. Each site is a random Zr atom of a cell. The film only relaxes about the defect, and isn't melted or annealed with it, so an impurity that was there during growth may be bonded otherwise. Our plane-wave PAW DFT code relaxed each charge at fixed volume and spin, first in r²SCAN (500 eV) from distorted starts and from the neighbouring charges' structures, and then in HSE06 (450 eV) from the best of those, at Γ. Spin–orbit coupling and zero-point motion are left out. Charged cells have Kumagai and Oba's correction, and vertical levels that of Gake et al., both in our own code, with the film's dielectric constants from perturbation theory in r²SCAN, at Γ in one to three of its cells.", "known_error": "In our tests, mostly on vacancies, H and main-group guests in oxides and nitrides, a site's thermodynamic level in HSE06 moved by 0.05 eV in VASP at the same structures (root mean square), by 0.2 in a cell four times as large, and by 0.2 with 60% more starts, which moved a mean of six sites by 0.1. Most hardly moved, and a few by 1 eV or more. Those starts moved HSE06's vertical levels by 0.4 eV, and formation energies in both HSE06 and r²SCAN by 0.2, apart from two sites in Si₃N₄. Where we compared them, HSE06's gaps of such cells lay from about 1.5 eV under measured ones (SiO₂ and AlN) to about 1 over (Nb₂O₅), so whether a level near an edge is in a real film's gap isn't settled.", "check_against_measurements": "In HSE06, eleven vertical levels in amorphous oxides were 0.9 eV from measured absorption, photoemission and detrapping energies (root mean square), which misses our bar of 0.6, though an absorption also has the attraction that these leave out. The error in a change was 1.2 eV, against 2.1 for predicting none. HSE06's thermodynamic levels in two silicate glasses failed against redox potentials in melts: under 80% of pairs were in order, and changes were worse than predicting none. A melt compensates each charge and these cells don't, and the errors follow the defect's charge, by about 1 eV for each unit.", "definitions": "A level is the Fermi level at which two relaxed charges are equal in energy, whatever barrier lies between them. A vertical level keeps the atoms of its first charge, and has no attraction between electron and hole. Each method's edges are its own highest filled and lowest empty levels of the same cell with nothing added. They can be tail states, and they and the film's own traps can lie on the miscoordinated atoms that a fast quench leaves. U is the level at which a charge gains an electron less that at which it loses one. It is given only at sites where every carrier is on or beside the defect, and the spin on the S changes in both steps with no bond between anions made or broken, so its mean needn't be the difference of the mean levels. A carrier counts as spread if under about half of it lies in a sphere of 15 atoms' volume. So small a cell can't hold a shallow, hydrogen-like state. A state with no unpaired electron is spin-restricted. Each method has its own state of each charge, which is the lowest that it found, except that one with a spread carrier has to be 0.7 eV lower to count, and one with a carrier trapped elsewhere 0.5 eV. Charges that weren't tried can be lower, as the film itself can trap further carriers. A bond is any contact within 0.45 Å of the covalent radii's sum that no third atom bridges at over 80°. Formation energies have the Fermi level at the method's own valence edge, and exchange atoms with orthorhombic S₈ and ω-Zr. They leave out what the glass itself gained, where undoing the defect shows a gain. If the S held all the change, its formal valence would be the charge plus 4. An atom's spin or share is that in its Voronoi cell.", "charges_tried": ["+2", "+1", "0", "−1"], "site": "6 of 6", "place_angstrom": [6.99, 9.75, 2.47], "bonds_of_the_Zr_that_was_there_in_r2scan": "O at 1.94, O at 2.09, O at 2.09, O at 2.09, O at 2.26, O at 2.33 Å", "the_host_cells_atoms_by_number_of_bonds_in_r2scan": {"O": {"2": 3, "3": 46, "4": 23}, "Zr": {"5": 1, "6": 15, "7": 19, "8": 1}}, "structure_before_relaxing_made_from_the_r2scan_host": {"lattice_angstrom": [[10.994, 0.081, 0.074], [0.081, 10.905, 0.126], [0.074, 0.126, 11.398]], "positions_angstrom": {"O1": [4.86, 6.27, 2.72], "O2": [1.33, 9.78, 9.16], "O3": [1.56, 4.63, 2.19], "O4": [8.63, 9.08, 5.44], "O5": [1.15, 8.59, 0.86], "O6": [3.17, 3.55, 7.18], "O7": [1.29, 1.63, 1.76], "O8": [3.25, 0.79, 4.55], "O9": [8.78, 1.88, 11.35], "O10": [1.94, 6.89, 8.3], "O11": [4.23, 0.2, 7.14], "O12": [4.74, 4.0, 4.58], "O13": [1.36, 8.25, 5.72], "O14": [10.68, 7.02, 3.38], "O15": [9.12, 9.49, 0.29], "O16": [6.85, 5.17, 5.95], "O17": [9.93, 2.84, 2.06], "O18": [4.96, 5.86, 8.53], "O19": [7.55, 9.6, 9.31], "O20": [2.74, 5.62, 5.71], "O21": [7.05, 10.8, 6.62], "O22": [7.15, 7.21, 10.56], "O23": [6.08, 8.7, 4.34], "O24": [2.41, 1.27, 8.63], "O25": [8.53, 10.79, 3.04], "O26": [8.61, 3.41, 7.22], "O27": [5.68, 0.13, 3.44], "O28": [7.58, 5.42, 1.07], "O29": [0.25, 1.06, 4.26], "O30": [7.29, 3.99, 10.38], "O31": [9.87, 10.48, 9.27], "O32": [3.7, 9.11, 5.3], "O33": [3.99, 8.4, 8.26], "O34": [10.1, 6.32, 1.08], "O35": [4.88, 6.81, 5.82], "O36": [9.74, 4.17, 11.08], "O37": [2.22, 6.03, 0.09], "O38": [5.79, 3.35, 7.77], "O39": [5.4, 1.76, 5.48], "O40": [8.26, 4.4, 3.23], "O41": [3.13, 10.69, 11.05], "O42": [10.56, 3.95, 4.82], "O43": [4.65, 7.76, 10.76], "O44": [3.84, 3.52, 2.21], "O45": [0.65, 4.57, 8.17], "O46": [1.56, 3.14, 10.99], "O47": [7.77, 1.54, 8.84], "O48": [0.28, 0.12, 0.01], "O49": [0.97, 2.34, 6.91], "O50": [8.19, 2.13, 5.07], "O51": [9.76, 0.25, 6.69], "O52": [10.43, 7.45, 10.1], "O53": [6.68, 10.76, 0.66], "O54": [9.17, 5.47, 8.89], "O55": [4.88, 5.27, 11.4], "O56": [10.93, 6.08, 6.26], "O57": [7.51, 7.74, 2.2], "O58": [3.2, 4.48, 9.71], "O59": [2.13, 3.36, 4.54], "O60": [9.99, 8.19, 7.39], "O61": [2.49, 6.91, 3.2], "O62": [8.65, 6.5, 4.8], "O63": [4.62, 2.54, 10.69], "O64": [10.85, 9.64, 4.29], "O65": [10.77, 2.22, 9.39], "O66": [2.59, 9.57, 2.97], "O67": [6.43, 2.47, 2.07], "O68": [5.2, 10.3, 9.78], "O69": [3.85, 0.82, 1.68], "O70": [1.78, 10.8, 6.7], "O71": [5.13, 8.7, 1.71], "O72": [6.96, 8.06, 7.41], "Zr73": [1.81, 3.17, 8.94], "Zr74": [4.86, 4.76, 6.45], "Zr75": [8.81, 6.31, 2.68], "Zr76": [0.59, 2.77, 3.28], "Zr77": [10.78, 2.15, 0.3], "Zr78": [8.27, 11.0, 10.63], "Zr79": [2.06, 10.68, 1.35], "Zr80": [8.59, 9.63, 7.56], "Zr81": [4.85, 0.69, 11.36], "Zr82": [5.99, 8.37, 9.26], "Zr83": [1.09, 4.3, 6.12], "Zr84": [8.92, 3.3, 9.26], "Zr85": [1.01, 6.73, 1.73], "Zr86": [5.31, 10.55, 5.5], "Zr87": [2.97, 1.64, 6.38], "Zr88": [1.74, 10.13, 4.79], "Zr89": [10.83, 6.56, 8.28], "Zr90": [9.38, 0.24, 4.6], "Zr91": [4.16, 8.17, 3.35], "Zr92": [8.58, 4.17, 5.24], "Zr93": [4.9, 2.08, 3.3], "Zr94": [6.91, 7.29, 5.61], "Zr95": [7.09, 1.93, 6.89], "Zr96": [8.93, 6.11, 10.81], "Zr97": [0.28, 0.51, 7.99], "Zr98": [10.95, 9.33, 10.79], "Zr99": [10.35, 7.87, 5.25], "Zr100": [8.01, 3.36, 1.32], "Zr101": [3.33, 10.3, 8.94], "Zr102": [2.94, 4.11, 0.49], "Zr103": [3.01, 7.53, 6.56], "Zr104": [3.26, 4.99, 3.58], "Zr105": [5.44, 4.09, 9.67], "Zr106": [3.37, 6.56, 9.74], "Zr107": [5.81, 6.78, 0.9], "S108": [6.99, 9.75, 2.47]}}, "gap_in_hse06_ev": 5.24, "gap_in_r2scan_ev": 4.07, "levels": [{"charges": "+2/+1", "above_valence_edge_in_hse06_ev": 4.26, "below_conduction_edge_in_hse06_ev": 0.98, "above_valence_edge_in_r2scan_ev": 3.24}, {"charges": "+1/0", "above_valence_edge_in_hse06_ev": 1.16, "below_conduction_edge_in_hse06_ev": 4.08, "above_valence_edge_in_r2scan_ev": 0.46}, {"charges": "0/−1", "above_valence_edge_in_hse06_ev": 4.04, "below_conduction_edge_in_hse06_ev": 1.2, "above_valence_edge_in_r2scan_ev": 3.16}, {"charges": "+2/0", "above_valence_edge_in_hse06_ev": 2.71, "below_conduction_edge_in_hse06_ev": 2.53, "above_valence_edge_in_r2scan_ev": 1.85}], "vertical_levels": [{"from_charge": "+1", "to_charge": "+2", "above_valence_edge_in_hse06_ev": 0.04, "below_conduction_edge_in_hse06_ev": 5.2}, {"from_charge": "+1", "to_charge": "0", "above_valence_edge_in_hse06_ev": 3.19, "below_conduction_edge_in_hse06_ev": 2.05}, {"from_charge": "0", "to_charge": "+1", "above_valence_edge_in_hse06_ev": 0.05, "below_conduction_edge_in_hse06_ev": 5.19}, {"from_charge": "−1", "to_charge": "0", "above_valence_edge_in_hse06_ev": 1.51, "below_conduction_edge_in_hse06_ev": 3.73}], "u_by_charge_in_hse06_ev": {"+1": -3.1, "0": 2.88}, "states_in_hse06": [{"charge": "+2", "unpaired_electrons": 0, "lowest_of_the_charges_tried_at_fermi_levels": "below 2.71 eV", "formation_energy_in_r2scan_ev": 5.09, "correction_included_in_hse06_ev": -0.09, "bonds_of_the_added_S": "O at 1.44, O at 1.47, O at 1.48, O at 1.50 Å", "unpaired_electrons_tried_in_either_method": [0], "starts": {"HSE06": 1, "r²SCAN": 11}, "largest_force_ev_per_angstrom": 0.021, "relaxed_positions_of_atoms_that_moved_over_0.15_angstrom": {"O1": [5.0, 6.35, 2.89], "O4": [8.7, 9.31, 5.4], "O8": [3.35, 0.7, 4.76], "O9": [8.78, 1.79, 11.21], "O11": [4.27, 0.06, 7.35], "O13": [1.22, 8.16, 5.8], "O15": [9.11, 9.56, 0.48], "O16": [6.87, 4.96, 5.87], "O17": [9.91, 2.6, 2.02], "O18": [5.17, 5.94, 8.81], "O19": [7.33, 9.49, 9.19], "O20": [2.41, 5.65, 5.51], "O23": [5.87, 8.65, 4.56], "O25": [8.75, 10.5, 2.7], "O27": [5.81, 0.57, 3.9], "O28": [7.58, 5.55, 1.2], "O32": [3.57, 9.01, 5.36], "O35": [4.73, 6.47, 6.11], "O36": [9.66, 4.15, 11.21], "O38": [5.94, 3.4, 8.01], "O39": [5.17, 2.12, 5.95], "O40": [8.5, 4.43, 3.25], "O41": [3.59, 10.77, 11.13], "O42": [10.66, 3.74, 4.77], "O43": [4.71, 7.89, 10.64], "O46": [1.43, 3.28, 10.97], "O47": [8.01, 1.53, 8.63], "O48": [0.41, 0.07, -0.09], "O53": [7.01, 10.34, 1.05], "O55": [4.75, 5.43, 11.48], "O56": [10.44, 5.78, 6.23], "O57": [7.86, 8.31, 2.11], "O59": [2.22, 3.21, 4.46], "O61": [2.55, 6.97, 3.06], "O62": [8.45, 6.65, 4.71], "O63": [4.37, 2.82, 11.03], "O67": [6.43, 2.32, 1.63], "O68": [6.08, 11.63, 10.32], "O69": [3.84, 0.87, 1.99], "O71": [5.0, 8.59, 1.6], "O72": [7.04, 7.91, 7.23], "Zr74": [4.95, 4.37, 6.45], "Zr78": [7.96, 11.14, 10.32], "Zr79": [2.24, 10.68, 1.29], "Zr81": [5.24, 1.26, 11.93], "Zr82": [6.08, 7.86, 9.08], "Zr87": [3.04, 1.54, 6.62], "Zr92": [8.83, 4.41, 5.39], "Zr93": [4.53, 2.06, 3.64], "Zr94": [6.6, 7.06, 5.54], "Zr98": [11.07, 9.34, 10.69], "Zr101": [3.41, 10.31, 9.17], "Zr105": [5.43, 4.12, 9.82], "S108": [8.18, 9.68, 1.66]}}, {"charge": "+1", "unpaired_electrons": 1, "carriers": "on or beside the defect", "formation_energy_in_r2scan_ev": 8.32, "correction_included_in_hse06_ev": -0.06, "bonds_of_the_added_S": "O at 1.48, O at 1.50, O at 1.52 Å", "atoms_with_most_spin": [{"atom": "O57", "spin": 0.34, "from_the_added_atom_angstrom": 2.3, "bonds": "Zr at 2.00, Zr at 2.20 Å"}, {"atom": "S108", "spin": 0.31}, {"atom": "O25", "spin": 0.14, "from_the_added_atom_angstrom": 1.5, "bonds": "S at 1.48, Zr at 2.25 Å"}], "unpaired_electrons_tried_in_either_method": [1], "starts": {"HSE06": 1, "r²SCAN": 21}, "largest_force_ev_per_angstrom": 0.012, "relaxed_positions_of_atoms_that_moved_over_0.15_angstrom": {"O1": [4.94, 6.32, 2.86], "O9": [8.79, 1.73, 11.29], "O11": [4.28, 0.06, 7.38], "O15": [9.08, 9.57, 0.56], "O16": [6.77, 5.03, 5.82], "O18": [5.15, 5.94, 8.73], "O19": [7.35, 9.48, 9.21], "O22": [7.24, 7.07, 10.57], "O23": [5.93, 8.65, 4.54], "O25": [8.74, 10.76, 2.69], "O27": [5.75, 0.42, 3.75], "O30": [7.28, 3.8, 10.37], "O35": [4.86, 6.72, 6.12], "O39": [5.2, 1.83, 5.83], "O41": [3.58, 10.78, 11.15], "O43": [4.8, 7.89, 10.66], "O47": [7.99, 1.53, 8.64], "O48": [0.42, 0.1, -0.08], "O53": [6.99, 10.45, 1.02], "O55": [4.83, 5.42, 11.43], "O57": [7.55, 7.62, 2.05], "O63": [4.37, 2.81, 10.98], "O67": [6.31, 2.28, 1.67], "O68": [6.04, 11.58, 10.26], "O69": [3.78, 0.9, 1.95], "O71": [4.96, 8.6, 1.63], "O72": [7.18, 7.87, 7.29], "Zr78": [7.94, 11.15, 10.32], "Zr79": [2.21, 10.7, 1.31], "Zr81": [5.18, 1.21, 11.88], "Zr82": [6.15, 7.83, 9.1], "Zr87": [3.07, 1.54, 6.6], "Zr93": [4.63, 2.03, 3.56], "Zr94": [6.8, 7.15, 5.51], "Zr101": [3.42, 10.33, 9.19], "S108": [8.14, 9.81, 1.73]}}, {"charge": "0", "unpaired_electrons": 0, "carriers": "on or beside the defect", "lowest_of_the_charges_tried_at_fermi_levels": "above 2.71 eV and below 4.04 eV", "formation_energy_in_r2scan_ev": 8.78, "bonds_of_the_added_S": "O at 1.52, O at 1.53, O at 1.59 Å", "unpaired_electrons_tried_in_either_method": [0, 2], "starts": {"HSE06": 1, "r²SCAN": 34}, "largest_force_ev_per_angstrom": 0.036, "relaxed_positions_of_atoms_that_moved_over_0.15_angstrom": {"O2": [1.48, 9.84, 9.18], "O4": [8.71, 9.21, 5.37], "O8": [3.39, 0.75, 4.63], "O16": [6.77, 5.06, 5.82], "O18": [5.14, 5.95, 8.69], "O19": [7.4, 9.44, 9.18], "O22": [7.24, 7.03, 10.59], "O23": [5.88, 8.71, 4.57], "O25": [8.42, 11.21, 3.0], "O27": [6.01, 0.25, 3.48], "O28": [7.71, 5.23, 1.02], "O30": [7.23, 3.74, 10.37], "O35": [4.86, 6.74, 6.06], "O40": [8.18, 4.24, 3.24], "O41": [3.54, 10.83, 11.14], "O43": [4.82, 7.9, 10.65], "O47": [7.97, 1.46, 8.69], "O48": [0.43, 0.11, -0.1], "O53": [6.81, 10.79, 1.28], "O55": [4.83, 5.42, 11.42], "O57": [7.36, 7.37, 2.33], "O58": [3.18, 4.63, 9.65], "O63": [4.37, 2.84, 10.91], "O67": [6.2, 2.4, 1.79], "O68": [6.05, 11.35, 10.31], "O69": [3.84, 0.9, 1.96], "O71": [4.97, 8.58, 1.67], "O72": [7.17, 7.85, 7.26], "Zr78": [8.03, 10.97, 10.5], "Zr81": [5.12, 1.19, 11.76], "Zr82": [6.18, 7.84, 9.11], "Zr93": [4.79, 2.15, 3.38], "Zr94": [6.83, 7.18, 5.47], "Zr101": [3.4, 10.35, 9.15], "S108": [7.17, 10.4, 2.71]}}, {"charge": "−1", "unpaired_electrons": 1, "carriers": "on or beside the defect", "lowest_of_the_charges_tried_at_fermi_levels": "above 4.04 eV", "formation_energy_in_r2scan_ev": 11.94, "correction_included_in_hse06_ev": 0.23, "bonds_of_the_added_S": "O at 1.53, O at 1.53 Å", "atoms_with_most_spin": [{"atom": "S108", "spin": 0.62}, {"atom": "O25", "spin": 0.15, "from_the_added_atom_angstrom": 1.5, "bonds": "S at 1.53, Zr at 2.13 Å"}], "unpaired_electrons_tried_in_either_method": [1], "starts": {"HSE06": 1, "r²SCAN": 23}, "largest_force_ev_per_angstrom": 0.005, "relaxed_positions_of_atoms_that_moved_over_0.15_angstrom": {"O4": [8.71, 9.2, 5.36], "O9": [8.82, 1.75, 11.27], "O11": [4.26, 0.05, 7.35], "O15": [9.08, 9.5, 0.13], "O16": [6.77, 5.03, 5.82], "O18": [5.16, 5.95, 8.73], "O19": [7.38, 9.45, 9.17], "O22": [7.25, 7.04, 10.6], "O23": [5.9, 8.67, 4.55], "O25": [8.57, 11.17, 2.89], "O27": [5.76, 0.44, 3.77], "O28": [7.72, 5.22, 1.01], "O30": [7.26, 3.75, 10.4], "O35": [4.86, 6.7, 6.09], "O38": [5.79, 3.42, 7.91], "O39": [5.2, 1.86, 5.86], "O40": [8.17, 4.22, 3.24], "O41": [3.57, 10.78, 11.15], "O43": [4.82, 7.91, 10.65], "O47": [7.99, 1.48, 8.69], "O48": [0.45, 0.11, -0.12], "O53": [6.95, 10.67, 1.11], "O55": [4.84, 5.42, 11.44], "O57": [7.36, 7.34, 2.33], "O63": [4.38, 2.82, 10.94], "O67": [6.24, 2.33, 1.71], "O68": [6.06, 11.44, 10.29], "O69": [3.79, 0.9, 1.94], "O71": [4.99, 8.59, 1.65], "O72": [7.16, 7.86, 7.26], "Zr75": [8.8, 6.14, 2.68], "Zr78": [8.03, 10.98, 10.46], "Zr81": [5.18, 1.19, 11.83], "Zr82": [6.18, 7.82, 9.11], "Zr87": [3.08, 1.55, 6.58], "Zr93": [4.65, 2.05, 3.5], "Zr94": [6.81, 7.15, 5.48], "Zr96": [9.07, 6.04, 10.85], "Zr100": [7.99, 3.23, 1.24], "Zr101": [3.4, 10.31, 9.18], "S108": [7.64, 10.09, 2.36]}}]}